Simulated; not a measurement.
{"subject": "A step of wet etching: the Sc–O bond of ScF₂(H₂O)–OSc(OH)₂(H₂O), attacked in water by water, with 3 further water molecules", "context": "The cluster is a free molecule that stands for one site of Sc₂O₃, with no lattice to hold it. A metal starts with at most four neighbours here, fewer than it has in many solids, and so may react far more easily than its film. Its levels include its uptake of water, which is taken to be fast, so they aren't like for like with a nonmetal's. It can take up only the case's own few waters, which it shares with any second metal, so it may still have too few. The etchant is met in rinses and every aqueous bath. Clusters and etchants are crossed systematically, so this needn't be a workable etch, and one step's rate isn't a film's etch rate.", "cluster_smiles": "[OH][Sc]([OH])(<-[OH2])[O:2][Sc:1](<-[OH2])([F])[F]", "etchant_smiles": "[OH2:3]", "numbered_atoms": "1 is the centre, 2 leaves it, and 3 or an atom like it attacks. Protons on N, O, S and halogens are free to move, so the names are of the starting forms.", "total_charge": 0, "method": {"search": "A learned potential (OrbMol-v2), with a correction for the solvent that we fitted to DFT, searched at random for the complexes, intermediates and saddles, with protons passing directly or by way of the other molecules. It kept only paths on which the named etchant breaks the named bond, though a water may bind the centre too, and which leave the cluster's other bonds whole. So an attack by another of the molecules, on another bond or on a capping group may be faster. It also left out structures with a further bridge to a metal, which can be much lower. Most of that search ran on a quicker network that we taught to copy the potential, which then refined the lowest. A second search tried more of the waters on each metal, and other ways of sharing them and their protons, at the minima and saddles of the likelier paths, and a third did so again at those that then seemed to decide the barrier. DFT converged those that seemed clearly lower, and ωB97M-V chose among them. B3LYP-D4 binds each of a metal's ligands about 10 kJ/mol more weakly than ωB97M-V. That, and its liking for H₃O⁺, were then allowed for in choosing those forms, the paths and the side wells. All structures are closed shells, so no path by way of radicals, or of the solid's own electrons and holes, was searched.", "structures_and_vibrations": "B3LYP-D4 in PySCF, in a C-PCM continuum of water with SMD's radii (but at least 2 Å for metals), then converged the lowest candidates, followed each saddle downhill to both its ends by relaxations in short steps, and gave the vibrations, by differences of its forces. Its basis is def2-SVP on H to F, and def2-TZVP on heavier atoms without the main groups' f functions, with diffuse functions on N, chalcogens and halogens. Every structure, vibration and energy here is from DFT or beyond. ", "energies": "Final energies are single points by PySCF, in the def2-TZVPD basis with density fitting, in SMD's continuum of water at 25 °C, with SMD18's radii for Br and I and at least 2 Å for each metal. Elements past Kr have def2's scalar-relativistic core potentials, and there is no other relativity, no spin–orbit coupling and no counterpoise correction. The second continuum is C-PCM, with 1.2 times the van der Waals radii (1.32 Å for H, and at least 2.4 Å for metals) and no surface tensions. The values in a vacuum are on the same structures. There most ions with two or more negative charges don't bind their last electrons, which only the basis holds in. CCSD(T) is a composite estimate of its basis limit in a vacuum, with ωB97M-V's solvation energy added: Hartree–Fock in quadruple zeta, MP2's correlation extrapolated from triple and quadruple zeta (both by PySCF), and Psi4's DLPNO-CCSD(T) less its local MP2 in triple zeta, with its normal cut-offs, but for a tight one on pairs and looser ones on triples. The bases are jun-cc-pV(n+d)Z for H, B to F and Al to Cl, cc-pwCVnZ for the d block, and aug-cc-pwCVnZ less its highest diffuse shell for the heavier p block, with core potentials from Cu on. The d block's outer cores and the heavier p block's d shells are correlated, and other cores are frozen. On 14 small reactions of ours, the local approximation was 0.014 eV (0.6% of their mean size) from canonical CCSD(T) on average, and at most 0.04 eV (3%), and bound every complex a little too weakly.", "charges_and_bond_orders": "Charges, Wiberg's bond orders (both in intrinsic atomic orbitals) and frontier levels are ωB97M-V's in SMD. Atoms are numbered by their lines in that point's own structure, and angles are in degrees.", "free_energies": "A free energy adds to each method's energy the zero-point and thermal terms of a rigid rotor and harmonic oscillator, with Grimme's free-rotor entropy for soft modes, at 1 mol/L. Each state is the lowest arrangement that was found for it, with no symmetry number or entropy of conformers, so values are for one bond. Changes of conformer and of hydrogen bonds, the moves of protons away from an intermediate's centre or within the reactants' and products' complexes, and a metal's uptake of water are all taken to be fast.", "barriers_and_rates": "The barrier is the largest rise in free energy along the path, from the separate reactants, their complex, or any intermediate that is reached before that rise's top. B3LYP-D4, with estimated thermal terms, judges which minima off the path are so reached. But where such a minimum seemed deep enough to raise the barrier, and its way in lay within about 30 kJ/mol of that top, ωB97M-V at 25 °C settles it for all methods. Every method's barrier is along the path that is lowest by ωB97M-V, which needn't be its own lowest. Rates are Eyring's, with no tunnelling or recrossing. The continuum is that of pure water at 25 °C at every temperature, which is a rough stand-in for a hot or concentrated bath, and its own entropy is counted in the energy. Bringing molecules together costs a gas's entropy here, so a barrier from the separate reactants probably grows too fast with temperature, by roughly 15 kJ/mol in 100 K, and these rates give no reliable activation energy."}, "known_errors": "These calculations missed their check against measurements, in every method. On 31 measured rates of molecules in water, ωB97M-V's barriers are 13 kJ/mol (17%) off on average, which is over a hundredfold in rate. It orders 49 of 53 clearly different pairs of molecules' rates rightly, but its differences are about as far off as the measured ones are large. Against 19 etch rates of Si, Ge and their compounds, each taken as one site's barrier, it's 27 kJ/mol (30%) off, and orders only 16 of 21 clear pairs rightly, so it doesn't predict selectivities. Its 22 activation energies are 30 kJ/mol (51%) too low on average. No molecule tested an oxidation, fluoride's attack on Si, or any bond of Si or Ge but Si–O, and nothing tested HfO₂, ZrO₂, a low-k film or any III–V compound but AlN. For metals, ωB97M-V's barriers are 15 kJ/mol (29%) too low on average for eight exchanges on dissolved Al and Ga. Against nine etch rates of metals' oxides they are 44 (54%) too low, and order only 8 of 14 clear pairs rightly. In our own tests, three new searches in place of the one, with an earlier and less thorough way of following them up, moved 102 barriers by 4 kJ/mol (6%) on average, 13 of them by over 10, and by at most 26. Converging and vibrating the structures again in a triple-zeta basis on every atom moved 21 smaller cases' barriers by 1.2 kJ/mol (1.4%) on average, and by at most 4. The forces leave out the grid's response. Adding it, on a finer grid, moved 34 structures' free energies by 0.3 kJ/mol on average (0.4% of a typical barrier), and by at most 3.", "separate_reactants": {"about": "The zero of every level is the cluster alone at 1 mol/L, and the etchant together with its waters at 13.8 mol/L, which is pure water's 55.3 shared among such clusters, each in the continuum. The cluster's form has OH(Sc) and OH(Sc)(Sc) in place of the named form's O(Sc)(Sc) and OH₂(Sc), since none was found that is clearly lower by ωB97M-V. Its metal has taken up no more water there, so the other levels include any that it then binds.", "cluster": {"centre": "Sc6", "centre's_charge": 1.57, "centre's_neighbours": [{"atoms": "Sc6–O5", "group": "OH(Sc), which leaves", "length_ang": 2.05, "bond_order": 0.5, "charge": -0.85, "hydrogen_bonds_accepted": 0}, {"atoms": "Sc6–O7", "group": "OH", "length_ang": 1.986, "bond_order": 0.64, "charge": -0.88, "hydrogen_bonds_accepted": 1, "angle_from_the_leaving_atom": 102}, {"atoms": "Sc6–F8", "group": "F", "length_ang": 1.91, "bond_order": 0.67, "charge": -0.62, "hydrogen_bonds_accepted": 0, "angle_from_the_leaving_atom": 111}, {"atoms": "Sc6–F9", "group": "F", "length_ang": 1.916, "bond_order": 0.65, "charge": -0.62, "hydrogen_bonds_accepted": 0, "angle_from_the_leaving_atom": 110}], "highest_filled_eV": -11.01, "lowest_empty_eV": 0.459, "imaginary_modes_counted_as_real_per_cm": ["22i"]}, "etchant_with_its_waters": {"molecules": "4 H₂O", "highest_filled_eV": -11.552}}, "mechanism": "hydrolysis, in which the metal's uptake of water isn't counted as a step of its own", "lowest_path_found": [{"point": "the reactants' complex", "molecules": "Sc₂H₁₄O₉F₂", "free_energy_at_25_C_kJ_per_mol": {"ωB97M-V": -96.3, "PBE0-D3(BJ)": -68.2, "r²SCAN-D4": -91.0, "LC-ωPBE-D3(BJ)": -82.7, "ωB97M-V in C-PCM": -125.7}, "energy_without_thermal_terms_by_ωB97M-V_kJ_per_mol": -149.2, "centre": "Sc6", "centre's_charge": 1.43, "centre's_neighbours": [{"atoms": "Sc6–O5", "group": "OH(Sc), which leaves", "length_ang": 2.064, "bond_order": 0.52, "charge": -0.84, "hydrogen_bonds_accepted": 0}, {"atoms": "Sc6–O7", "group": "OH₂", "length_ang": 2.218, "bond_order": 0.31, "charge": -0.76, "hydrogen_bonds_accepted": 0, "angle_from_the_leaving_atom": 87}, {"atoms": "Sc6–F8", "group": "F", "length_ang": 1.949, "bond_order": 0.62, "charge": -0.64, "hydrogen_bonds_accepted": 0, "angle_from_the_leaving_atom": 98}, {"atoms": "Sc6–F9", "group": "F", "length_ang": 1.946, "bond_order": 0.62, "charge": -0.63, "hydrogen_bonds_accepted": 0, "angle_from_the_leaving_atom": 99}, {"atoms": "Sc6–O10", "group": "OH₂", "length_ang": 2.267, "bond_order": 0.28, "charge": -0.71, "hydrogen_bonds_accepted": 0, "angle_from_the_leaving_atom": 168}, {"atoms": "Sc6–O13", "group": "OH₂", "length_ang": 2.226, "bond_order": 0.3, "charge": -0.77, "hydrogen_bonds_accepted": 0, "angle_from_the_leaving_atom": 90}]}, {"point": "saddle 1", "what": "Between the two ends of its descents, Sc6–O5 breaks.", "unstable_mode_per_cm": "68i", "that_mode_mostly_changes": ["O5–Sc6"], "free_energy_at_25_C_kJ_per_mol": {"ωB97M-V": -45.7, "PBE0-D3(BJ)": -28.1, "r²SCAN-D4": -48.9, "LC-ωPBE-D3(BJ)": -36.9, "ωB97M-V in C-PCM": -74.7}, "energy_without_thermal_terms_by_ωB97M-V_kJ_per_mol": -105.1, "centre": "Sc6", "centre's_charge": 1.47, "centre's_neighbours": [{"atoms": "Sc6–O5", "group": "OH(Sc), which leaves", "length_ang": 3.126, "bond_order": 0.06, "charge": -0.84, "hydrogen_bonds_accepted": 1}, {"atoms": "Sc6–O7", "group": "OH₂", "length_ang": 2.206, "bond_order": 0.32, "charge": -0.76, "hydrogen_bonds_accepted": 0, "angle_from_the_leaving_atom": 83}, {"atoms": "Sc6–F8", "group": "F", "length_ang": 1.92, "bond_order": 0.67, "charge": -0.61, "hydrogen_bonds_accepted": 0, "angle_from_the_leaving_atom": 167}, {"atoms": "Sc6–F9", "group": "F", "length_ang": 1.943, "bond_order": 0.62, "charge": -0.64, "hydrogen_bonds_accepted": 0, "angle_from_the_leaving_atom": 84}, {"atoms": "Sc6–O12", "group": "OH", "length_ang": 2.013, "bond_order": 0.6, "charge": -0.9, "hydrogen_bonds_accepted": 1, "angle_from_the_leaving_atom": 82}, {"atoms": "Sc6–O13", "group": "OH₂", "length_ang": 2.194, "bond_order": 0.32, "charge": -0.77, "hydrogen_bonds_accepted": 0, "angle_from_the_leaving_atom": 53}]}, {"point": "the products' complex", "molecules": "ScH₇O₄F₂ + ScH₇O₅", "free_energy_at_25_C_kJ_per_mol": {"ωB97M-V": -62.9, "PBE0-D3(BJ)": -45.4, "r²SCAN-D4": -63.5, "LC-ωPBE-D3(BJ)": -53.6, "ωB97M-V in C-PCM": -96.5}, "energy_without_thermal_terms_by_ωB97M-V_kJ_per_mol": -112.6, "centre": "Sc6", "centre's_charge": 1.41, "centre's_neighbours": [{"atoms": "Sc6–O5", "group": "OH(Sc), which leaves", "length_ang": 6.53, "bond_order": 0, "charge": -0.93, "hydrogen_bonds_accepted": 0}, {"atoms": "Sc6–O7", "group": "OH", "length_ang": 2.03, "bond_order": 0.6, "charge": -0.86, "hydrogen_bonds_accepted": 1}, {"atoms": "Sc6–F8", "group": "F", "length_ang": 1.95, "bond_order": 0.62, "charge": -0.64, "hydrogen_bonds_accepted": 0}, {"atoms": "Sc6–F9", "group": "F", "length_ang": 1.956, "bond_order": 0.6, "charge": -0.65, "hydrogen_bonds_accepted": 0}, {"atoms": "Sc6–O11", "group": "OH₂", "length_ang": 2.216, "bond_order": 0.31, "charge": -0.75, "hydrogen_bonds_accepted": 0}, {"atoms": "Sc6–O12", "group": "OH₂", "length_ang": 2.212, "bond_order": 0.32, "charge": -0.75, "hydrogen_bonds_accepted": 0}, {"atoms": "Sc6–O13", "group": "OH₂", "length_ang": 2.299, "bond_order": 0.26, "charge": -0.72, "hydrogen_bonds_accepted": 0}]}], "barrier": {"at_25_C_kJ_per_mol": {"ωB97M-V": 50.6, "PBE0-D3(BJ)": 40.1, "r²SCAN-D4": 42.2, "LC-ωPBE-D3(BJ)": 45.8, "ωB97M-V in C-PCM": 51.0}, "range_over_the_methods_kJ_per_mol": 10.9, "that_range_as_percent_of_ωB97M-V's_barrier": 22, "by_ωB97M-V_it_runs": "from the reactants' complex to saddle 1", "its_parts_by_ωB97M-V_kJ_per_mol": {"energy_in_a_vacuum": 50.4, "the_continuum": -6.4, "zero_point_energy": 1.2, "thermal_enthalpy": -5.0, "minus_T_times_entropy": 10.4}, "the_same_rise_by_the_structures'_B3LYP-D4_kJ_per_mol": 42.5}, "rates": [{"celsius": 25, "barrier_by_ωB97M-V_kJ_per_mol": 50.6, "log10_of_the_rate_per_second_in_pure_water": {"ωB97M-V": 3.9, "PBE0-D3(BJ)": 5.8, "r²SCAN-D4": 5.4, "LC-ωPBE-D3(BJ)": 4.8, "ωB97M-V in C-PCM": 3.9}}, {"celsius": 80, "barrier_by_ωB97M-V_kJ_per_mol": 52.4, "log10_of_the_rate_per_second_in_pure_water": {"ωB97M-V": 5.1, "PBE0-D3(BJ)": 6.7, "r²SCAN-D4": 6.4, "LC-ωPBE-D3(BJ)": 5.8, "ωB97M-V in C-PCM": 5.1}}, {"celsius": 160, "barrier_by_ωB97M-V_kJ_per_mol": 55.1, "log10_of_the_rate_per_second_in_pure_water": {"ωB97M-V": 6.3, "PBE0-D3(BJ)": 7.6, "r²SCAN-D4": 7.3, "LC-ωPBE-D3(BJ)": 6.9, "ωB97M-V in C-PCM": 6.3}}], "net_reaction": {"about": "That bond's reaction with the neutral reagent, between separate molecules in the continuum with no explicit water, each at 1 mol/L but for water, which is pure. The form of [OH][Sc]([OH])(<-[OH2])[O][Sc](<-[OH2])([F])[F] that is used has OH(Sc) and OH(Sc)(Sc) in place of the named form's O(Sc)(Sc) and OH₂(Sc), since none was found that is clearly lower by ωB97M-V. Against eight measured equilibria, ωB97M-V's net reactions are 28 kJ/mol (109%) too favourable for the four in which HF replaces a borate's OH, and 6 (47%) off on average for the rest.", "smiles": "O + [OH][Sc]([OH])(<-[OH2])[O][Sc](<-[OH2])([F])[F] >> [OH][Sc](<-[OH2])([F])[F] + [OH][Sc]([OH])([OH])<-[OH2]", "free_energy_at_25_C_kJ_per_mol": {"ωB97M-V": 32.9, "PBE0-D3(BJ)": 39.1, "r²SCAN-D4": 36.0, "LC-ωPBE-D3(BJ)": 36.9, "CCSD(T)": 36.7, "ωB97M-V in C-PCM": 37.4}, "energy_without_thermal_terms_by_ωB97M-V_kJ_per_mol": 66.5}, "starts_in_the_search": 12116, "series": ["MF₂(H₂O)–OM(OH)₂(H₂O), in which what changes is the element M", "ScF₂(H₂O)–OSc(OH)₂(H₂O) with each etchant"], "structures_ang": {"the separate cluster": ["O -2.008 0.339 -2.004", "Sc -0.599 0.959 -0.834", "O 1.250 0.039 -1.333", "O -0.438 2.875 -0.749", "O -0.842 0.148 1.045", "Sc 0.300 -1.322 1.904", "O 1.588 -1.745 0.453", "F -0.769 -2.823 2.409", "F 1.218 -0.633 3.437", "H -2.518 0.845 -2.651", "H 2.047 0.574 -1.476", "H -1.556 0.522 1.587", "H -0.898 3.576 -1.231", "H 1.487 -0.715 -0.670", "H 1.738 -2.640 0.113"], "the reactants' complex": ["O 0.940 -3.546 -0.004", "Sc 0.274 -1.667 0.124", "O 0.018 -1.287 -1.871", "O 2.022 -0.611 0.236", "O -0.815 0.072 0.766", "Sc -0.663 2.033 0.142", "O -0.423 1.222 -1.908", "F -0.566 2.873 1.897", "F -2.548 2.400 -0.172", "O -0.203 4.011 -0.865", "O -1.850 -2.568 0.221", "O 0.246 -2.044 2.399", "O 1.558 1.878 0.145", "H 1.009 -4.183 0.719", "H -0.656 -1.781 -2.359", "H -0.248 0.206 -1.961", "H 2.810 -0.916 -0.234", "H -1.455 -0.074 1.477", "H 0.225 1.647 -2.489", "H 0.689 4.143 -1.225", "H -0.812 4.342 -1.545", "H -1.994 -3.410 -0.238", "H -2.588 -1.995 -0.042", "H 0.291 -1.265 2.977", "H 0.898 -2.669 2.751", "H 2.012 2.311 0.882", "H 1.829 0.878 0.178"], "saddle 1": ["O 0.698 -0.509 2.936", "Sc -0.723 0.011 1.208", "O -2.207 -0.820 2.224", "O -1.711 0.731 -0.419", "O 0.027 -1.607 0.228", "Sc 1.273 -0.843 -2.535", "O -0.333 0.668 -2.547", "F 1.652 -0.529 -4.391", "F 2.397 -2.398 -2.226", "O -1.122 1.898 2.450", "O 1.026 1.262 0.648", "O 2.336 0.434 -1.399", "O -0.445 -2.156 -2.162", "H 0.313 -0.593 3.822", "H -2.754 -0.383 2.891", "H -0.062 1.576 -2.748", "H -2.641 0.504 -0.561", "H 0.559 -2.270 0.691", "H -0.928 0.718 -1.699", "H -0.827 2.757 2.105", "H -2.040 2.033 2.732", "H 1.568 0.958 -0.165", "H 0.932 2.223 0.577", "H 1.490 0.041 3.044", "H 3.232 0.175 -1.138", "H -0.397 -2.052 -1.130", "H -1.315 -1.828 -2.437"], "the products' complex": ["O -1.515 -1.333 -0.347", "Sc -0.509 -1.721 1.354", "O 0.281 -0.076 2.188", "O 1.324 -2.033 0.272", "O -0.515 -3.537 2.115", "Sc 1.369 1.560 -1.506", "O 2.410 -0.006 -0.741", "F 2.654 2.963 -1.080", "F 1.829 1.385 -3.399", "O -2.352 -1.325 2.582", "O 0.336 1.819 0.437", "O -0.369 0.276 -1.984", "O -0.092 3.255 -2.034", "H -2.479 -1.254 -0.360", "H 0.106 0.226 3.090", "H 3.268 0.151 -0.324", "H 1.394 -2.766 -0.356", "H -1.128 -3.903 2.767", "H 1.794 -1.204 -0.161", "H -2.777 -0.455 2.518", "H -3.073 -1.975 2.561", "H 0.307 1.093 1.152", "H -0.522 2.266 0.455", "H -0.368 -0.160 -2.848", "H -0.843 -0.358 -1.335", "H 0.292 4.076 -2.382", "H -0.821 3.034 -2.635"]}, "run_times": ["search by a learned potential (OrbMol-v2) plus a model of solvation (27 atoms): 617 s on 32 vCPUs (AMD EPYC).", "convergence of saddles, with the descents to their ends, by B3LYP-D4 in C-PCM water, in PySCF, 2 runs (27 atoms): 771 to 831 s each on 16 vCPUs (AMD EPYC).", "relaxation of the lowest candidates by B3LYP-D4 in C-PCM water, in PySCF, 4 runs (27 atoms): 357 to 562 s each on 16 vCPUs (AMD EPYC).", "search by a learned potential (OrbMol-v2) plus a model of solvation, 7 runs (12 to 27 atoms): 67 to 870 s each on 16 vCPUs (AMD EPYC, Intel Xeon).", "vibrations by B3LYP-D4 in C-PCM water, in PySCF, 3 runs (27 atoms): 727 to 887 s each on 32 vCPUs (AMD EPYC, Intel Xeon).", "def2-TZVPD single points in PySCF, in four functionals in SMD water, and in ωB97M-V also in C-PCM and a vacuum, 6 runs (27 atoms): 721 to 1,005 s each on 8 vCPUs (AMD EPYC, Intel Xeon).", "relaxation of the lowest candidates by B3LYP-D4 in C-PCM water, in PySCF, 2 runs (15 atoms): 441 to 444 s each on 8 vCPUs (AMD EPYC).", "vibrations by B3LYP-D4 in C-PCM water, in PySCF, 2 runs (15 atoms): 235 to 261 s each on 16 vCPUs (AMD EPYC).", "def2-TZVPD single points in PySCF, in four functionals in SMD water, and in ωB97M-V also in C-PCM and a vacuum, 6 runs (3 to 15 atoms): 18 to 455 s each on 4 vCPUs (AMD EPYC).", "relaxation of the lowest candidates by B3LYP-D4 in C-PCM water, in PySCF, 4 runs (3 to 12 atoms): 17 to 150 s each on 4 vCPUs (AMD EPYC).", "vibrations by B3LYP-D4 in C-PCM water, in PySCF, 4 runs (3 to 12 atoms): 7 to 235 s each on 4 vCPUs (AMD EPYC, Intel Xeon).", "search by a learned potential (OrbMol-v2) plus a model of solvation, 3 runs (3 to 10 atoms): 10 to 258 s each on 4 vCPUs (AMD EPYC)."]}